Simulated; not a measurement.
{"formula": "ScHf2Rh4Zn", "space_group": "R-3m", "property": "electric field gradients and quadrupole couplings", "method": {"name": "r²SCAN", "program": "dft", "known_error": "In our tests on 74 crystals, 83 quadrupole couplings of various elements lay typically 10% from the measured ones, and within 25% four times in five, though small ones can be far off."}, "notes": ["The gradients are for atoms at rest. Vzz is the tensor's principal value of largest size. A coupling is the size of eQVzz/h, for the isotope's tabulated quadrupole moment Q (Stone, IAEA, INDC(NDS)-0833, 2021). A site's number counts its element's sites in the structure's order.", "Spin–orbit coupling is left out, which can move the gradients at and beside Hf. In our tests it moved some heavy elements' by next to nothing, and Bi's in Bi₂Se₃ by over half."], "caution": "Some of these results are doubtful; see the notes after them.", "structure": {"cell": {"a": 4.486, "c": 22.047}, "sites": [["Sc", "3a", 0, 0, 0], ["Hf", "6c", 0, 0, 0.2449], ["Rh", "6c", 0, 0, 0.1235], ["Rh", "6c", 0, 0, 0.3745], ["Zn", "3b", 0, 0, 0.5]], "relaxed_in": "r²SCAN", "starting_structure": "a calculated one from the Alexandria database"}, "values": {"sites": {"Sc": {"Vzz_1e21_V_per_m2": -0.02}, "Hf": {"Vzz_1e21_V_per_m2": 1.75, "asymmetry": 0.0, "isotope": "177Hf", "quadrupole_coupling_size_MHz": 142, "highest_NQR_line_MHz": 30.5}, "Rh1": {"Vzz_1e21_V_per_m2": 4.27, "asymmetry": 0.0}, "Rh2": {"Vzz_1e21_V_per_m2": -2.77, "asymmetry": 0.0}, "Zn": {"Vzz_1e21_V_per_m2": 0.04, "asymmetry": 0.0, "isotope": "67Zn", "quadrupole_coupling_size_MHz": 0.123, "highest_NQR_line_MHz": 0.037}}}, "ground_state": {"method": "r²SCAN", "program": "dft", "energy_above_hull_meV_per_atom": 20, "magnetic_order": "none"}, "notes_on_the_results": {"notes": ["At Sc, a coarser mesh of k-points changes the gradient by 111%.", "At Hf, Rh1, Rh2 and Zn, a coarser mesh of k-points may change the gradient by up to a quarter, or by 0.04 × 10²¹ V/m² where it is small.", "At Sc the asymmetry comes out as 0.00, with Vzz along c (towards a neighbouring Rh), and 45Sc's coupling and highest NQR line as 0.094 and 0.02 MHz. Only Vzz is given as a value, and it shows only that the gradient is near zero, since in a metal so small a one may be mostly the k-mesh's noise."]}, "run_times": {"this_property": ["r²SCAN single point with electric field gradients (8 atoms, 2,916 k-points): 18 s on 16 vCPUs (AMD EPYC).", "r²SCAN single point with electric field gradients (8 atoms, 1,372 k-points): 36 s on 4 vCPUs (AMD EPYC).", "Together these used 7.2 vCPU-minutes."]}}